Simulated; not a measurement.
{"formula": "CaMg5Rh2", "space_group": "Immm", "property": "Bader charges", "method": {"name": "r²SCAN, with Bader's analysis of the density", "program": "our DFT code", "known_error": "In our tests on over 100 crystals, our DFT code's and VASP's mean charges of an element differed by 0.01 e in the median, and by about 0.3 e at most, in perchlorates, where our DFT code's match a calculation with all the electrons."}, "notes": ["A Bader charge is not an oxidation state: in a salt it's usually smaller, and in an alloy it also counts how the atoms share the space.", "Our own script averages the atoms' charges, and gives any maximum of the density on a bond between two like atoms of a non-metal or metalloid to those atoms.", "Electrons between the atoms, as in an electride, count as an atom's unless the density has a maximum there."], "structure": {"cell": {"a": 4.264, "b": 8.088, "c": 9.841}, "sites": [["Ca", "2a", 0, 0, 0], ["Mg", "2d", 0.5, 0, 0.5], ["Mg", "8l", 0, 0.1808, 0.3294], ["Rh", "4j", 0.5, 0, 0.2398]], "relaxed_in": "r²SCAN", "starting_structure": "a calculated one from the Alexandria database"}, "values": {"mean_charges_e": {"Ca": 1.39, "Mg": 1.28, "Rh": -3.9}, "mean_basin_volumes_Å3": {"Ca": 16.2, "Mg": 9.8, "Rh": 52.3}}, "ground_state": {"method": "r²SCAN", "program": "our DFT code", "energy_above_hull_meV_per_atom": 58, "magnetic_order": "none"}, "run_times": {"this_property": ["Our DFT code, r²SCAN single point with Bader charges (8 atoms, 540 k-points): 20 s on 4 vCPUs (AMD EPYC)."]}}